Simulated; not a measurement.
{"fragment": "CHCHCHCO", "formula": "C4H3O", "face": "Rh(211)", "about": "Part of a network of reactions for the thermal atomic layer deposition of Rh on itself. The slab was cut from the crystal at rev-vdW-DF2's lattice (a = 3.811 Å), and is 8.4 Å thick, with its lowest 50% of atoms held. It has (111) terraces three atoms wide, between (100) steps. In rev-vdW-DF2's tests of this slab with Cl, CO and an adatom, a finer k-mesh than the energies' moved an energy of adsorption by up to 0.02 eV (1.3%), a wider cell (where the site was the same) by 0.006 eV (0.4%), and more held layers by 0.03 eV (1.7%), where the percentages are of those energies' mean size. The clean slab has no moment in rev-vdW-DF2, but r²SCAN+rVV10 has a magnetic state that is 2 meV an atom lower, which isn't used.", "method": "Plane-wave PAW DFT. rev-vdW-DF2 made the structures and vibrations, from starts that learned potentials proposed, and r²SCAN+rVV10, optB88-vdW and RPBE are single points on those structures. optB88-vdW is close kin to rev-vdW-DF2, so their agreement shows little, and RPBE has no dispersion, so it binds large fragments too weakly. A star marks what is adsorbed. Each fragment is alone in its cell on a clean face, where a film that grows is crowded and rough. Energies are electronic, with no zero-point energy unless they say so. The slab is Rh72, with its lowest 36 atoms held, in a cell of 1.07 nm² by 25 Å, with a dipole correction. Its k-mesh is 2×2 shifted for structures and 3×3 for energies, which are extrapolated from a Gaussian smearing of 0.2 eV. Each energy had a search for lower electronic states. rev-vdW-DF2's also tested for a magnet, and the other methods have spin only where it found one. Free molecules and solids were relaxed in rev-vdW-DF2 too, in cells and meshes of their own, and each method has one cutoff for them and the slab. Atoms count as bonded within 1.22 times the sum of their covalent radii plus 0.1 Å, and hollows of different stacking aren't told apart. Wavenumbers are with the slab held still, so by the reduced mass the stretch of a bond to one of its atoms is too low, by up to about half where that atom is much the lighter.", "search": "The learned potential PET-MAD relaxed 112 starts, which were made by docking it at random sites. It then tried 96 changes to the lowest. Another learned potential relaxed 144 more starts. DFT relaxed 5 of the proposed structures.", "known_errors": ["Against 9 binding energies of H, O and small molecules on Ru, Rh and Ir, derived from measurements, the mean absolute error was 0.33 eV (29% of the mean size) in rev-vdW-DF2, 0.49 (43%) in r²SCAN+rVV10, 0.33 (29%) in optB88-vdW and 0.29 (25%) in RPBE. In rev-vdW-DF2, all of them were too strong. RPBE's error is mostly that of NH₃ and two alkanes, which it binds too weakly or not at all. In rev-vdW-DF2, 7 differences between them of over 0.2 eV (0.61 on average) were 25% off, and 100% had the right sign. So rev-vdW-DF2 missed our pass mark (0.2 eV and 25%, with differences under 50% off and 85% right in sign). Trends between faces are barely tested. No measured case had a halogen, a precursor or a large ligand, or was on Mo or a compound.", "A random 75 early fragments were searched again, about three times as hard and from another seed. In rev-vdW-DF2 that found a state over 0.1 eV lower (3% of a mean formation energy) in 6 of them, by at most 0.8 eV. The larger ones among them had had about 50 to 65 starts on PET-MAD, where later ones have 112."], "first_starts_that_became_something_else_on_PET-MAD": {"cyclo[C(O)CHCHCH]*": 1, "CHCCHCO* + H*": 1, "cyclo[CCHCHCHO]*": 1}, "formation_energy_eV": {"reaction": "4 CH4(g) + H2O(g) → CHCHCHCO* + 7.5 H2(g)", "rev-vdW-DF2": 3.7, "r²SCAN+rVV10": 4.0, "optB88-vdW": 3.75, "RPBE": 5.62, "range": "1.92 eV, 45% of their mean size (0.30 eV without RPBE)", "signs": "agree"}, "in_rev-vdW-DF2": {"bonded": "C to 2 Rh; C to 1 Rh (×3); O to 1 Rh", "bonds_to_the_slab_Å": {"C1–Rh(s)": [2.02, 2.09], "C3–Rh(s)": [2.25], "C5–Rh(s)": [2.13], "C7–Rh(s)": [1.97], "O8–Rh(s)": [2.15]}, "own_bonds_Å": {"C1–H2": 1.1, "C1–C3": 1.43, "C3–H4": 1.1, "C3–C5": 1.45, "C5–H6": 1.1, "C5–C7": 1.47, "C7–O8": 1.26}, "bader_charge_e": -0.56, "bader_charges_e": {"C1": -0.22, "H2": 0.05, "C3": -0.07, "H4": 0.05, "C5": -0.08, "H6": 0.06, "C7": 0.69, "O8": -1.04}, "work_function_eV": {"clean": 5.15, "with_it": 4.76}, "d_band_centre_of_the_bonded_atoms_when_clean_eV": -1.76, "largest_move_of_a_slab_atom_Å": 0.15, "wavenumbers_cm-1": "120 159 236 299 337 354 420 445 519 579 667 739 815 886 929 1027 1114 1208 1283 1363 1416 2967 2988 3009", "poses_and_their_eV_above_it_on_the_structures_mesh": [["C to 2 Rh; C to 1 Rh (×3); O to 1 Rh", 0.0], ["C to 2 Rh (×2); C to 1 Rh (×2); O to 2 Rh", 0.19], ["C to 2 Rh (×2); C to 1 Rh (×2); O to 2 Rh", 0.22], ["C to 3 Rh; C to 1 Rh (×2); C to 2 Rh; O to 2 Rh", 0.26]], "structure_Å": "C1 0.00 0.00 0.75; H2 0.92 -0.38 1.22; C3 -1.13 0.19 1.61; H4 -1.07 -0.30 2.59; C5 -2.18 1.18 1.51; H6 -2.74 1.36 2.44; C7 -2.00 2.38 0.68; O8 -2.07 3.55 1.15; Rh(s) 0.11 0.39 -1.23; Rh(s) -1.38 -1.42 0.06; Rh(s) -3.46 0.31 0.05; Rh(s) -2.01 2.10 -1.27; Rh(s) -1.69 4.66 -0.65"}, "run_times": ["a search for a fragment's poses with the learned potential PET-MAD (80 atoms): 680 s on 16 vCPUs (AMD EPYC).", "relaxations with a learned potential, and not DFT (80 atoms): 21 s on one shared H100.", "rev-vdW-DF2 relaxation of a slab, 6 runs (72 to 80 atoms): 34 to 292 s each on 16 vCPUs (AMD EPYC).", "rev-vdW-DF2 single point on a slab, with a search for lower electronic states, 3 runs (72 to 80 atoms): 25 to 1,775 s each on 16 vCPUs (AMD EPYC, Intel Xeon).", "r²SCAN+rVV10 single point on a slab, with a search for lower electronic states, 2 runs (72 to 80 atoms): 122 to 715 s each on 16 vCPUs (AMD EPYC, Intel Xeon).", "optB88-vdW single point on a slab, with a search for lower electronic states, 2 runs (72 to 80 atoms): 38 to 113 s each on 16 vCPUs (AMD EPYC, Intel Xeon).", "RPBE single point on a slab, with a search for lower electronic states, 2 runs (72 to 80 atoms): 29 to 48 s each on 16 vCPUs (AMD EPYC).", "rev-vdW-DF2 force constants of an adsorbate by finite differences in the DFT code, 2 runs (80 atoms): 455 to 892 s each on 16 vCPUs (AMD EPYC, Intel Xeon)."]}